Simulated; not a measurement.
{"reaction": "[SbCl₂(OH)₄]⁻ + 2 H⁺ + 2 e⁻ ⇌ [SbCl₂(OH)₂]⁻ + 2 H₂O", "what": "Reduction of Sb(V) with 2 × chloride, at a net charge of −1, to Sb(III), with a proton for each electron", "ligand": {"name": "chloride", "as_a_neutral_molecule": "HCl", "SMILES_without_its_movable_protons,_and_with_its_donors_numbered": "[Cl-:1]"}, "about": "An equilibrium in water at 25 °C and infinite dilution, of the sort that decides what wet etches, cleans and polishes dissolve and keep in solution. A complex here has one central atom, and is given in its lowest form found, with whatever number of bound waters that has. Ions and ligands are crossed to fill series, so many of these species would really precipitate, polymerise or react further, or form too slowly to be seen, and none of that is considered.", "series": ["Reduction of M(V) with 2 × chloride, at a net charge of −1, to M(III), with a proton for each electron", "Reduction of Sb(V) with 2 × L, at a net charge of −1, to Sb(III), with a proton for each electron", "Reduction of Sb(V) with n × chloride, at a net charge of −1, to Sb(III), with a proton for each electron", "Reduction of Sb(V) with 2 × chloride, at a net charge of q, to Sb(III), with a proton for each electron"], "method": {"solvent": "There are two models of the water, both inside a continuum. The fuller one gives each solute 12 explicit outer waters, beyond any that are bound to its centre. The other has no outer waters. The continuum has no hydrogen bonds, and hydrates small or highly charged ions too weakly, so without outer waters a reaction that neutralises charge is often too favourable by many powers of ten.", "structures": "The learned potential OrbMol-v2, with a cheap continuum and corrections from DFT, searched the number of bound waters, the donors, the protons' places, the shape and the conformation. The lowest forms were then relaxed in B3LYP-D4 by PySCF, in C-PCM water with SMD's radii, with def2-SVP on H to F, def2-TZVP on heavier atoms (less the main groups' f functions), and diffuse functions on N, chalcogens and halogens. They were ranked by their free energy in ωB97M-V, the main method, less 8 kJ/mol for each bound water, which is our estimate of its gain from outer waters. The lowest was given outer waters, as were any close second and any likely form with one or two more bound waters, which may last only among outer ones. The lowest of those was then taken, by that method and the potential's vibrations, or by DFT's own where those were in doubt. It's used in every method. The model with no outer waters uses the form from which that cluster was begun, which needn't be its own lowest. Except under its clusters, a species is described below as it is with no outer waters.", "outer_waters": "The learned potential searched about 250 arrangements of the outer waters on that form, and B3LYP-D4 relaxed the whole of the likeliest cluster in which the solute keeps its protons and ligands. Its vibrations are from one-sided differences of DFT's forces, less the potential's estimate of their anharmonic error. A solute X has the chemical potential of X(H₂O)₁₂, less that of (H₂O)₁₂ at a twelfth of the liquid's concentration. One minimum so stands for the liquid's many arrangements. Bound waters may come off as it relaxes, which leaves more than 12 outer ones, and those further ones are subtracted at water's own chemical potential. The solute's conformation isn't searched again among the waters, so it may keep an inner hydrogen bond that they would really open. A free ligand, or an ion with only water's ligands, usually has the mean of two or three independent searches. Any CCSD(T) value with outer waters is ωB97M-V's, plus what CCSD(T) changes in the reaction without them, in which each proton is for this counted as H₃O⁺ less H₂O. There is none if a species has another form among the waters.", "free_energies": "All methods share the terms for nuclear motion: a rigid rotor with B3LYP-D4's unscaled harmonic vibrations, from differences of its forces, with Grimme's free-rotor entropy for modes under about 100 cm⁻¹. Small imaginary wavenumbers, which waters' nearly free turns often give, count as real. The terms include the spin's multiplicity and the symmetry number, which for a complex and its clusters is that of its donors on the nearest ideal polyhedron, halved if it's chiral and its ligand isn't. A linear complex has the whole molecule's, if that is larger. Other forms, conformers and orbital degeneracy aren't counted. Solutes are at 1 mol/L, and water is the pure liquid.", "energies": "Final energies are single points by PySCF, in the def2-TZVPD basis with density fitting, in SMD's continuum of water at 25 °C, with SMD18's radii for Br and I and at least 2 Å for each metal. Elements past Kr have def2's scalar-relativistic core potentials, and there is no other relativity, no spin–orbit coupling and no counterpoise correction. The second continuum is C-PCM, with 1.2 times the van der Waals radii (1.32 Å for H, and at least 2.4 Å for metals) and no surface tensions. The values in a vacuum are on the same structures. There most ions with two or more negative charges don't bind their last electrons, which only the basis holds in. CCSD(T) is a composite estimate of its basis limit in a vacuum, with ωB97M-V's solvation energy added: Hartree–Fock in quadruple zeta, MP2's correlation extrapolated from triple and quadruple zeta (both by PySCF), and Psi4's DLPNO-CCSD(T) less its local MP2 in triple zeta, with its normal cut-offs, but for a tight one on pairs and looser ones on triples. The bases are jun-cc-pV(n+d)Z for H, B to F and Al to Cl, cc-pwCVnZ for the d block, and aug-cc-pwCVnZ less its highest diffuse shell for the heavier p block, with core potentials from Cu on. The d block's outer cores and the heavier p block's d shells are correlated, and other cores are frozen. On 14 small reactions of ours, the local approximation was 0.014 eV (0.6% of their mean size) from canonical CCSD(T) on average, and at most 0.04 eV (3%), and bound every complex a little too weakly.", "water": "With outer waters, a water molecule's chemical potential is the step from (H₂O)₁₂ to (H₂O)₁₃, by the means of about 16 searches of each. Without them, it's that of one molecule in the continuum, at 55.34 mol/L.", "electrons": "The electron is at the standard hydrogen electrode, with H₂ gas at 1 bar calculated in the same method.", "properties": "Charges, spins and Wiberg's bond orders are of ωB97M-V's orbitals in SMD, in intrinsic atomic orbitals that are built on the free atoms' Hartree–Fock orbitals. The frontier levels are that calculation's too, where the lowest empty one is often a diffuse state, and the dipole is about the centre of mass.", "tests": "Of 464 species that were searched again with twice the starts, 13 came out over 14 kJ/mol lower with outer waters, which is 2.5 powers of ten in a constant, and 13 as much higher. The largest fall was 25 kJ/mol. Of 925 searches of outer waters on ions that had several, 1 ended over 25 kJ/mol above their middle one, or the lower of two. Such a stray is left out, but wouldn't be noticed in a complex with a ligand, which nearly always has only one. In 189 reactions with no outer waters, ωB97M-V/def2-QZVPPD was 2.9 kJ/mol from the main method on average (4.2% of their free energies' mean size). In 189 reactions with no outer waters, ωB97M-V by Psi4 was 0.9 kJ/mol from the main method on average (1.3% of their free energies' mean size).", "runs": "The runs below include those on rival forms, whose warnings needn't apply to the forms that are used."}, "results": [{"model": "with 12 outer waters", "equation": "[SbCl₂(OH)₄]⁻ + 2 H⁺ + 2 e⁻ ⇌ [SbCl₂(OH)₂]⁻ + 2 H₂O", "known_error": "Against 76 potentials that were measured, or follow from measured constants, ωB97M-V's values with 12 outer waters were 0.20 V off on average (34% of their mean size), with a mean error of +0.12. The other methods' average misses were: PBE0-D3(BJ) 0.19, r²SCAN-D4 0.31, CCSD(T) 0.08 (on 12). Between like-charged cases that differ only in the ion or the ligand, the 104 changes were off by 35% of their measured mean size, and 96% of the 83 of 0.2 V or more had the right sign. Within one oxidation state, the 46 changes were off by 14% of their measured mean size, and 100% of the 35 of 0.2 V or more had the right sign. The check of ωB97M-V, whose marks were 0.3 V, 50% and 85%, was passed. For the 6 with this case's charges, the mean error was +0.17, with a standard deviation of 0.39. For the 2 with this ion, the mean error was +0.01. For the 6 with this ligand, the mean error was +0.02, with a standard deviation of 0.19.", "scatter": "Independent searches of one solute's outer waters scatter by about 6 kJ/mol, which here is a standard deviation of about 0.04 in the value.", "standard potential against the hydrogen electrode, in V": {"ωB97M-V": 0.65, "PBE0-D3(BJ)": 0.74, "r²SCAN-D4": 0.59, "CCSD(T)": 0.63}, "agreement": "The 4 methods agree in sign, and span 0.15, or 23% of ωB97M-V's value. They share the structures and the model of the water, whose errors aren't in that spread."}, {"model": "with no outer waters", "equation": "[SbCl₂(OH)₄]⁻ + 2 H⁺ + 2 e⁻ ⇌ [SbCl₂(OH)₂]⁻ + 2 H₂O", "known_error": "Against 76 potentials that were measured, or follow from measured constants, ωB97M-V's values with no outer waters were 0.47 V off on average (83% of their mean size), with a mean error of +0.43. The other methods' average misses were: PBE0-D3(BJ) 0.36, r²SCAN-D4 0.27, LC-ωPBE-D3(BJ) 0.44, CCSD(T) 0.29 (on 12). Between like-charged cases that differ only in the ion or the ligand, the 104 changes were off by 29% of their measured mean size, and 99% of the 83 of 0.2 V or more had the right sign. Within one oxidation state, the 46 changes were off by 18% of their measured mean size, and 100% of the 35 of 0.2 V or more had the right sign. The check of ωB97M-V, whose marks were 0.3 V, 50% and 85%, was missed. For the 6 with this case's charges, the mean error was +0.29, with a standard deviation of 0.45. For the 2 with this ion, the mean error was +0.18. For the 6 with this ligand, the mean error was +0.51, with a standard deviation of 0.38.", "standard potential against the hydrogen electrode, in V": {"ωB97M-V": 0.76, "PBE0-D3(BJ)": 0.78, "r²SCAN-D4": 0.64, "LC-ωPBE-D3(BJ)": 0.67, "CCSD(T)": 0.73}, "agreement": "The 5 methods agree in sign, and span 0.14, or 18% of ωB97M-V's value. They share the structures and the model of the water, whose errors aren't in that spread.", "in_another_continuum": {"ωB97M-V in C-PCM": 0.74}}], "change_per_unit_of_pH_V": -0.059, "free_energy's_parts_kJ_per_mol, with H₂ as the reductant": {"ωB97M-V energy in a vacuum": -100.1, "ωB97M-V SMD solvation": -37.3, "B3LYP-D4 nuclear motion, with spin and symmetry": -8.4, "total with no outer waters": -145.7, "ωB97M-V change to the model with outer waters": 19.9, "total with 12 outer waters": -125.8}, "species": [{"species": "[SbCl₂(OH)₄]⁻", "spin": "singlet", "coordination_number": 6, "shape": "octahedral", "opposite_each_other": ["Cl and OH", "Cl and OH", "OH and OH"], "bonds_to_the_centre": [{"donor": "Cl", "B3LYP-D4_lengths_Å": [2.461, 2.488], "ωB97M-V_bond_orders": [0.58, 0.55]}, {"donor": "OH", "B3LYP-D4_lengths_Å": [1.99, 2.004, 2.008, 2.012], "ωB97M-V_bond_orders": [0.6, 0.6, 0.58, 0.59]}], "ωB97M-V_charges_e": {"Sb": 2.15, "Cl, on average": -0.52, "OH, on average": -0.53}, "most_positive_proton": {"on": "O", "ωB97M-V_charge_e": 0.401, "B3LYP-D4_bond_length_Å": 0.971}, "ωB97M-V_levels_eV": {"highest filled": -10.411, "lowest empty": -0.329}, "ωB97M-V_dipole_D": 3.95, "ωB97M-V_SMD_solvation_energy_kJ_per_mol": -254.4, "CCSD_T1_diagnostic": 0.0138, "B3LYP-D4_zero_point_energy_kJ_per_mol": 144.3, "symmetry_number": 2, "searched": {"relaxations by the learned potential": 132, "constitutions ranked by DFT": 5, "forms that DFT began to relax": 8}, "B3LYP-D4_harmonic_wavenumbers_cm⁻¹": "123 129 141 170 184 193 205 211 224 240 250 254 261 274 280 512 544 558 573 907 926 943 968 3744 3767 3769 3775", "B3LYP-D4_atoms_Å": "Sb 0.000 0.000 0.000; Cl -1.814 1.628 0.499; Cl 1.482 1.876 -0.585; O 1.469 -1.327 -0.203; O -0.470 -0.011 -1.956; O 0.599 0.104 1.910; O -1.279 -1.504 0.366; H 1.546 -1.586 -1.137; H -1.143 -0.700 -2.096; H 0.077 0.767 2.391; H -2.167 -1.164 0.565", "its_clusters_with_outer_waters": [{"hydrogen_bonds_given_to_the_outer_waters": 4, "hydrogen_bonds_taken_from_them": 6, "ωB97M-V_charge_on_them_e": -0.23, "B3LYP-D4_bonds_to_the_centre_Å": {"Cl": [2.447, 2.45], "OH": [2.008, 2.01, 2.012, 2.017]}, "ωB97M-V_chemical_potential_less_that_with_no_outer_waters_kJ_per_mol": 9.0}], "the_first_cluster's_B3LYP-D4_atoms_Å": "Sb 0.000 0.000 0.000; Cl -1.746 1.717 -0.084; Cl 1.584 1.610 -0.941; O 1.464 -1.377 0.024; O -0.574 -0.545 -1.855; O 0.604 0.659 1.798; O -1.271 -1.299 0.863; H 1.295 -2.048 -0.677; H -0.305 -1.479 -2.002; H 0.104 0.204 2.503; H -2.206 -1.241 0.524; O 1.889 -3.333 1.902; H 1.758 -2.573 1.285; H 1.798 -2.915 2.793; O -1.618 -4.083 3.534; H -1.365 -4.210 2.597; H -1.441 -3.132 3.680; O 3.089 0.207 2.868; H 3.592 -0.192 2.124; H 2.237 0.461 2.442; O -0.615 -3.969 0.794; H 0.270 -3.935 1.220; H -0.894 -3.020 0.801; O 4.122 -0.928 0.497; H 3.173 -1.049 0.250; H 4.415 -1.829 0.768; O 1.652 -1.826 4.197; H 0.726 -1.546 4.035; H 2.204 -1.107 3.809; O 4.577 -3.536 1.389; H 3.621 -3.558 1.649; H 5.065 -3.562 2.226; O -3.188 -0.652 -2.581; H -3.488 0.226 -2.863; H -2.232 -0.536 -2.346; O -3.829 -1.321 -0.015; H -4.338 -0.607 0.397; H -3.715 -1.043 -0.959; O 0.360 -3.225 -1.727; H -0.016 -3.699 -0.948; H 0.793 -3.894 -2.277; O -1.028 -1.270 3.530; H -1.700 -0.711 3.949; H -1.242 -1.283 2.559; O 5.310 0.184 -1.724; H 4.577 0.622 -2.181; H 4.893 -0.228 -0.928"}, {"species": "[SbCl₂(OH)₂]⁻", "spin": "singlet", "coordination_number": 4, "shape": "seesaw", "opposite_each_other": ["Cl and Cl"], "bonds_to_the_centre": [{"donor": "Cl", "B3LYP-D4_lengths_Å": [2.589, 2.702], "ωB97M-V_bond_orders": [0.53, 0.42]}, {"donor": "OH", "B3LYP-D4_lengths_Å": [2.032, 2.032], "ωB97M-V_bond_orders": [0.68, 0.68]}], "ωB97M-V_charges_e": {"Sb": 1.43, "Cl, on average": -0.66, "OH, on average": -0.56}, "most_positive_proton": {"on": "O", "ωB97M-V_charge_e": 0.386, "B3LYP-D4_bond_length_Å": 0.973}, "ωB97M-V_levels_eV": {"highest filled": -8.927, "lowest empty": 0.851}, "ωB97M-V_dipole_D": 4.57, "ωB97M-V_SMD_solvation_energy_kJ_per_mol": -230.0, "CCSD_T1_diagnostic": 0.0145, "B3LYP-D4_zero_point_energy_kJ_per_mol": 71.2, "symmetry_number": 2, "searched": {"relaxations by the learned potential": 264, "constitutions ranked by DFT": 11, "forms that DFT began to relax": 7}, "B3LYP-D4_harmonic_wavenumbers_cm⁻¹": "77 79 156 179 192 205 217 264 278 499 534 857 869 3748 3750", "B3LYP-D4_atoms_Å": "Sb 0.000 0.000 0.000; Cl -0.674 -2.497 0.116; Cl 1.158 2.422 0.311; O 0.001 -0.060 2.031; O 1.901 -0.682 -0.223; H 0.323 0.795 2.364; H 2.504 0.082 -0.228", "its_clusters_with_outer_waters": [{"hydrogen_bonds_given_to_the_outer_waters": 2, "hydrogen_bonds_taken_from_them": 6, "ωB97M-V_charge_on_them_e": -0.21, "B3LYP-D4_bonds_to_the_centre_Å": {"Cl": [2.64, 2.786], "OH": [1.998, 2.024]}, "ωB97M-V_chemical_potential_less_that_with_no_outer_waters_kJ_per_mol": 10.8}], "the_first_cluster's_B3LYP-D4_atoms_Å": "Sb 0.000 0.000 0.000; Cl -0.439 -2.746 -0.164; Cl 0.423 2.605 0.071; O 0.096 -0.121 1.992; O 1.993 -0.310 -0.168; H 0.808 0.459 2.382; H 2.253 -0.339 -1.127; O 2.320 2.497 -2.619; H 3.174 2.735 -2.180; H 1.668 2.554 -1.893; O 1.662 -2.787 -2.636; H 1.024 -2.796 -1.893; H 1.891 -1.840 -2.756; O 2.119 1.306 3.154; H 2.698 1.518 2.390; H 2.565 0.528 3.560; O 1.516 -4.024 2.015; H 0.919 -3.796 1.274; H 1.182 -3.448 2.746; O 3.794 1.413 0.869; H 4.521 0.842 1.163; H 3.132 0.791 0.464; O 4.659 2.940 -1.240; H 4.393 2.425 -0.437; H 4.775 3.851 -0.929; O 4.162 -3.521 -1.752; H 4.503 -4.196 -2.358; H 3.241 -3.337 -2.065; O 5.257 -1.017 -2.100; H 4.959 -1.954 -1.984; H 5.934 -1.051 -2.792; O 2.723 -0.215 -2.799; H 2.590 0.765 -2.828; H 3.686 -0.372 -2.650; O 3.436 -2.076 1.406; H 2.831 -2.838 1.558; H 2.915 -1.466 0.835; O 3.266 -1.087 3.922; H 3.440 -1.442 3.008; H 4.070 -1.249 4.437; O 0.648 -2.124 3.840; H 1.544 -1.806 4.078; H 0.354 -1.473 3.160"}], "run_times": ["a search by a learned potential (OrbMol-v2, with a cheap continuum), with single points and forces by B3LYP-D4 in C-PCM water in PySCF, 2 runs (10 to 11 atoms): 123 to 128 s each on 8 vCPUs (AMD EPYC).", "relaxation of the likeliest forms by B3LYP-D4 in C-PCM water, in PySCF, 3 runs (10 to 11 atoms): 74 to 278 s each on 8 vCPUs (AMD EPYC, Intel Xeon).", "a search by a learned potential (OrbMol-v2, with a cheap continuum), with single points by B3LYP-D4 in C-PCM water in PySCF, 2 runs (3 to 10 atoms): 18 to 47 s each on 8 vCPUs (AMD EPYC, Intel Xeon).", "relaxation of the likeliest forms by B3LYP-D4 in C-PCM water, in PySCF (3 atoms): 17 s on 4 vCPUs (AMD EPYC).", "vibrations by B3LYP-D4 in C-PCM water, in PySCF, 3 runs (2 to 7 atoms): 5 to 87 s each on 4 vCPUs (AMD EPYC, Intel Xeon).", "def2-TZVPD single points in PySCF, in four functionals in SMD water, and in ωB97M-V also in C-PCM and a vacuum, 8 runs (2 to 11 atoms): 5 to 350 s each on 4 vCPUs (AMD EPYC, Intel Xeon).", "vibrations by B3LYP-D4 in C-PCM water, in PySCF (11 atoms): 121 s on 16 vCPUs (Intel Xeon).", "a search of outer waters by a learned potential (OrbMol-v2, with a cheap continuum), 2 runs (43 to 47 atoms): 575 to 762 s each on 32 vCPUs (AMD EPYC).", "relaxation with outer waters by B3LYP-D4 in C-PCM water, in PySCF, 2 runs (43 to 47 atoms): 821 to 1,170 s each on 16 vCPUs (AMD EPYC).", "vibrations with outer waters by B3LYP-D4 in C-PCM water, in PySCF, 3 runs (43 to 47 atoms): 1,535 to 2,181 s each on 32 vCPUs (AMD EPYC).", "def2-TZVPD single points in PySCF, in three functionals in SMD water, 2 runs (43 to 47 atoms): 748 to 897 s each on 16 vCPUs (AMD EPYC, Intel Xeon).", "a search for forms with more bound waters by a learned potential (OrbMol-v2, with a cheap continuum), with single points by B3LYP-D4 in C-PCM water in PySCF (10 atoms): 27 s on 8 vCPUs (AMD EPYC).", "relaxation by B3LYP-D4 in C-PCM water, in PySCF (2 atoms): 17 s on 4 vCPUs (AMD EPYC)."]}